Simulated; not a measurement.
{"formula": "Bi2WO6", "space_group": "Pca2_1", "property": "point defect", "of": {"defect": "interstitial H"}, "method": {"name": "r²SCAN supercell at one k-point, searched from several starting structures in PBEsol, corrected for its size, and set against HSE06's band edges", "program": "VASP 6.6.1, with our DFT code for the band edges and the permittivity, and pydefect 0.10.1 for the correction", "known_error": "This sort of defect wasn't checked systematically, but donors' levels deeper than 0.1 eV were 0.4 eV from measured ones on average, and anion vacancies' 0.6 eV; formation energies were 0.5 eV off for Schottky and Frenkel pairs, nearly all in halides, and a like calculation of neutral oxygen vacancies was 0.8 eV off."}, "notes": ["Charges from +1 to −1 were calculated, in a supercell of 144 atoms whose images lie 11.0 Å apart. There, at one mean-value k-point, away from Γ, VASP relaxed eleven defect structures with PBEsol, and then, with r²SCAN, the best at each charge that the defect held. A relaxation stops, often at its first step in the second functional, once it is predicted to gain under 4 meV more in the first or 8 meV in the second, and that gain is counted. One that runs out of steps may have up to 50 meV left. The size correction (after Kumagai and Oba) uses a static permittivity of 34 to 49 by axis.", "Only its likeliest places were calculated, so a lower one may have been missed. Only the nearest neighbours are listed, so longer bonds may be left out. In such a compound of Bi and W, HSE06's gap may be too wide as well as too narrow, and the levels' depths err with it. The edges' error also passes into the formation energies of charged states, and of those with a shallow or localised carrier."], "caution": "Some of these results are doubtful; see the notes after them.", "structure": {"cell": {"a": 5.48, "b": 16.569, "c": 5.5}, "sites": [["Bi", "4a", 0.0228, 0.0768, 0], ["Bi", "4a", 0.0242, 0.5768, 0.4917], ["W", "4a", -0.0042, 0.7503, 0.0297], ["O", "4a", 0.0701, 0.1422, 0.6092], ["O", "4a", 0.0755, 0.643, 0.0977], ["O", "4a", 0.2149, 0.7694, 0.7952], ["O", "4a", 0.2283, 0.2688, 0.8498], ["O", "4a", 0.2356, 1.0003, 0.2863], ["O", "4a", 0.2352, 0.5005, 0.7766]], "relaxed_in": "r²SCAN", "starting_structure": "a measured one from the Crystallography Open Database"}, "values": {"host_band_gap_eV": 3.35, "stable_charges": null, "transition_levels": [{"charges": "+1/0", "above_valence_band_eV": null, "below_conduction_band_eV": null}, {"charges": "0/-1", "above_valence_band_eV": null, "below_conduction_band_eV": null}], "formation_energy_with_fermi_level_at_valence_band_top_eV": {"+1": -1.77, "0": null, "-1": 4.51}, "formation_energy_with_fermi_level_in_mid_gap_eV": -0.09, "growth_for_these_energies": {"favours_the_defect": "most", "chemical_potentials_from_elements_at_0_K_eV": {"H": -0.71}, "in_equilibrium_with": ["H₂ gas at 1000 K and 1 bar"]}, "unpaired_electrons": {"+1": 0, "0": 1, "-1": 0}}, "ground_state": {"method": "r²SCAN", "program": "our DFT code", "energy_above_hull_meV_per_atom": 0, "magnetic_order": "none"}, "notes_on_the_results": {"notes": ["Aligned by the mean electrostatic potential, HSE06's valence-band top lies 0.54 eV below r²SCAN's, and its conduction-band bottom 0.33 eV above r²SCAN's, whose gap is 2.48 eV with the supercell's settings. These values leave out spin–orbit coupling, which narrows the ground state's gap by 0.03 eV. Unless it is said below, a deep level stays put while those edges move, so its depth changes by that edge's shift.", "At a charge of −1 the electron has a wide orbital made of the band's own states, so that electron's energy is counted from the conduction-band bottom, and moves with it from r²SCAN to HSE06.", "At a charge of +1, it has 1 O at 0.98 Å. At a charge of −1, it has 1 O at 0.97 Å.", "The following capture's numbers are only for information, and aren't settled, since the energy of one of its two charges isn't. At a charge of −1 the defect can capture a hole from the valence-band top, which frees 3.13 eV. The atoms then move, by 3.0 amu^½ Å in mass-weighted distance, and give 0.45 eV to phonons, so the emission peaks at 2.68 eV. Of that relaxation, 0.17 eV is the correction for the cell's size, mostly for the ions' polarisation beyond it. The motion and its forces are only those within the cell. By the forces that set off that motion, the phonons' mean energy is 54 meV, and so the Huang–Rhys factor is 8.3. That makes the band 0.37 eV wide at half its height in the cold, and 0.41 eV at 300 K. The two states' parabolas cross 4.0 eV up, which is the classical barrier to capture without light. Any error in HSE06's gap passes into these energies. This capture is at the level (0/−1), 3.13 eV above the valence-band top and 0.22 eV below the conduction-band bottom. That isn't among the levels above, since the state at a charge of 0 misses being stable by 0.01 eV where it comes nearest. In that state, with one unpaired electron and 89% of the atoms' spin on eight W, it has 1 O at 0.97 Å.", "In r²SCAN the lowest state at a charge of −1 came from the proton's own structure, and lies 0.42 eV below the best from the other starting structures. From +1 to that state the H stays bonded to O, and the highest filled orbital then has its largest share, 13%, on one W.", "The charge 0 may be stable, since it gives way only to a state with a further electron in a wide orbital, which so small a cell favours. So its energy and levels aren't settled. H is bonded at −1 as it is at +1, so it isn't a hydride there, and the two electrons are on the host.", "These numbers aren't settled, and are only for information. The charges that came out stable are +1 and −1. With the Fermi level at the valence-band top, the formation energy came out at 1.38 eV at a charge of 0. Counted from the valence-band top, the runs put the level (+1/−1) at 3.14 eV.", "H₂ is taken as no richer than at 1000 K and 1 bar, and all else is at 0 K. Steam and hydrogen's other gaseous compounds are counted only as solids at 0 K, so in a crystal that hydrogen reduces easily the true formation energy is higher. With the Fermi level less than 1.77 eV above the valence-band top its energy is below zero, so it would form until it had pushed the Fermi level back.", "The remaining notes are on the crystal's structure and ground state.", "Without spin–orbit coupling, a wide gap in r²SCAN of an oxide of Bi is typically within about 10% of the measured edge of absorption."]}, "run_times": {"this_property": ["Our DFT code, r²SCAN single point (36 atoms, 18 k-points): 54 s on 4 vCPUs (Intel Xeon Platinum 8488C).", "Our DFT code, HSE06 single point with band energies (36 atoms, 18 k-points, bands at 1 k-point): 3.6 min on 16 vCPUs (AMD EPYC).", "Our DFT code, r²SCAN single point with band energies (36 atoms, 36 k-points, bands at 4 k-points): 41 s on 4 vCPUs (AMD EPYC).", "Our DFT code, r²SCAN DFPT Γ-point phonons, permittivity and Born charges with their ground state (36 atoms, 32 k-points, further k-points of its own for the field's response): 10 s on one H100 GPU.", "pydefect, finite-size charge corrections, 14 runs: 2 to 4 s each on 4 vCPUs (Intel Xeon), summing to 35 s.", "Its runs, timed or not, include those on the perfect crystal, and any on an element, but not those behind its hull of competing phases."]}}